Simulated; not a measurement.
{"formula": "BaSrPd2", "space_group": "Pmc2_1", "property": "Bader charges", "method": {"name": "r²SCAN, with Bader's analysis of the density", "program": "our DFT code", "known_error": "In our tests on over 100 crystals, our DFT code's and VASP's mean charges of an element differed by 0.01 e in the median, and by about 0.3 e at most, in perchlorates, where our DFT code's match a calculation with all the electrons."}, "notes": ["A Bader charge is not an oxidation state: in a salt it's usually smaller, and in an alloy it also counts how the atoms share the space.", "Our own script averages the atoms' charges, and gives any maximum of the density on a bond between two like atoms of a non-metal or metalloid to those atoms.", "Electrons between the atoms, as in an electride, count as an atom's unless the density has a maximum there."], "values": {"mean_charges_e": {"Ba": 1.12, "Sr": 1.31, "Pd": -1.22}, "mean_basin_volumes_Å3": {"Ba": 28.8, "Sr": 21.5, "Pd": 32.6}}, "structure": {"cell": {"a": 4.591, "b": 6.168, "c": 8.155}, "sites": [["Ba", "2a", 0, 0.1177, 0], ["Sr", "2b", 0.5, 0.3839, 0.3664], ["Pd", "2a", 0, 0.3835, 0.6461], ["Pd", "2b", 0.5, 0.1367, 0.7158]], "relaxed_in": "r²SCAN", "starting_structure": "a calculated one from the Alexandria database"}, "ground_state": {"method": "r²SCAN", "program": "our DFT code", "energy_above_hull_meV_per_atom": 23, "magnetic_order": "none"}, "notes_on_the_results": {"notes": ["The remaining notes are on the crystal's structure and ground state.", "Another structure of this formula, one from Alexandria in space group Amm2, lies 11 meV per atom below the crystal."]}, "run_times": {"this_property": ["Our DFT code, r²SCAN single point with Bader charges (8 atoms, 378 k-points): 63 s on 4 vCPUs (Intel Xeon)."]}}